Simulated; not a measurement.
{"formula": "ZrS3", "space_group": "P2_1/m", "property": "point defect", "of": {"defect": "F on S's site", "site": ["S", "2e", 0.7375, 0.25, 0.4456]}, "method": {"name": "r²SCAN+rVV10 supercell at one k-point, searched from several starting structures in PBEsol, corrected for its size, and set against HSE06's band edges", "program": "VASP 6.6.1, with our DFT code for the band edges and the permittivity, and pydefect 0.10.1 for the correction", "known_error": "Twenty donors' levels were 0.15 eV from measured ones on average, but the seven deeper than 0.1 eV were 0.4 off and the worst 1.4; formation energies were 0.5 eV off for Schottky and Frenkel pairs, nearly all in halides, and a like calculation of neutral oxygen vacancies was 0.8 eV off."}, "notes": ["F₂ is taken as no richer than at 1000 K and 1 bar, and all else is at 0 K.", "A DX centre isn't ruled out, since the search has missed that deep state of charge −1 in other such donors. Only the nearest neighbours are listed, so longer bonds may be left out.", "The remaining notes are on the crystal's structure and ground state.", "The gap in r²SCAN+rVV10 is typically 20 to 30% too narrow, by our tests."], "structure": {"cell": {"a": 5.147, "b": 3.637, "c": 9.014, "beta": 97.38}, "sites": [["Zr", "2e", 0.2153, 0.25, 0.3453], ["S", "2e", 0.0274, 0.25, 0.8285], ["S", "2e", 0.626, 0.25, 0.8317], ["S", "2e", 0.7375, 0.25, 0.4456]], "relaxed_in": "r²SCAN+rVV10", "starting_structure": "a calculated one from the Materials Project"}, "values": {"host_band_gap_eV": 1.98, "stable_charges": [1, 0], "transition_levels": [{"charges": "+1/0", "above_valence_band_eV": 1.86, "below_conduction_band_eV": 0.12, "kind": "shallow donor"}], "formation_energy_with_fermi_level_at_valence_band_top_eV": {"+1": 0.1, "0": 1.97}, "formation_energy_with_fermi_level_in_mid_gap_eV": 1.09, "growth_for_these_energies": {"favours_the_defect": "most", "chemical_potentials_from_elements_at_0_K_eV": {"F": -3.95, "S": -0.37}, "in_equilibrium_with": ["solid ZrS₂ from the Materials Project", "solid ZrF₄ from the Materials Project"]}}, "ground_state": {"method": "r²SCAN+rVV10", "program": "our DFT code", "energy_above_hull_meV_per_atom": 0, "magnetic_order": "none"}, "notes_on_the_results": {"notes": ["Charges from +1 to −1 were calculated, in a supercell of 48 atoms whose images lie 9.8 Å apart. There, at one mean-value k-point, away from Γ, VASP relaxed ten defect structures with PBEsol, and then, with r²SCAN+rVV10, the best at each charge that the defect held. A relaxation stops, often at its first step in the second functional, once it is predicted to gain under 4 meV more in the first or 8 meV in the second, and that gain is counted. One that runs out of steps may have up to 50 meV left. The size correction (after Kumagai and Oba) uses a static permittivity of 6.0 to 15.4 by axis. Of three sites it is on the one that is lowest at a charge of +1, by 0.76 and 0.78 eV in PBEsol. Its other charges were started only there, and on another site its levels may differ.", "Aligned by the mean electrostatic potential, HSE06's valence-band top lies 0.35 eV below r²SCAN+rVV10's, and its conduction-band bottom 0.20 eV above r²SCAN+rVV10's, whose gap is 1.44 eV with the supercell's settings. Unless it is said below, a deep level stays put while those edges move, so its depth changes by that edge's shift.", "The level (+1/0) is shallow: no deeper state of its electron was found by a search that began in PBEsol, and a hydrogen-like model with a calculated band mass of 0.8 free-electron masses binds it by roughly 0.12 eV.", "At a charge of +1, it has 3 Zr at 2.27 to 2.89 Å, where S had 4 Zr at 2.61 to 2.73 Å, and lies 0.5 Å off the site."]}, "run_times": {"this_property": ["Our DFT code, r²SCAN single point, 2 runs (8 atoms): 8 s (60 k-points) and 21 s (210 k-points) on 4 vCPUs (Intel Xeon).", "Our DFT code, r²SCAN single point with band energies, 4 runs (8 atoms): from 9 s (60 k-points, bands at 125 k-points) to 20 s (120 k-points, bands at 4 k-points) on 4 vCPUs (Intel Xeon), summing to 58 s.", "Our DFT code, HSE06 single point with band energies (8 atoms, 96 k-points, bands at 3 k-points): 46 s on 16 vCPUs (AMD EPYC).", "Our DFT code, r²SCAN DFPT Γ-point phonons, permittivity and Born charges with their ground state (8 atoms, 96 k-points, 96-point k-mesh for the density and further k-points of its own for the field's response): 16 s on 16 vCPUs (AMD EPYC).", "pydefect, finite-size charge corrections, 9 runs: 2 s each on 4 vCPUs, summing to 18 s.", "Its runs, timed or not, include those on the perfect crystal, and any on an element, but not those behind its hull of competing phases."]}}